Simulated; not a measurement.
{"formula": "Gd3CuSnS7", "space_group": "P6_3", "property": "infrared spectrum", "method": {"name": "r²SCAN, from the harmonic vibrations at Γ and the Born charges, with those charges from Berry phases, and with the electronic permittivity in HSE06", "program": "dft", "known_error": "In our tests of r²SCAN on 200 measured infrared and Raman lines of 41 crystals, half of the frequencies were within 1.6% and nine in ten within 7%, soft ones worst, but no intensity was compared with a measurement; none of those tests was on a magnet."}, "notes": ["In our tests HSE06's electronic permittivity was 5% below the measured one in MnO, and 7 to 25% below PBEsol+U's in four oxides.", "By symmetry, the optical modes are 12E2, seen in Raman spectra alone; 11A + 11E1, seen in both Raman and infrared spectra; and 12B, seen in neither.", "Only a few kinds of bond are examined in naming a mode's motion, so it may also stretch others.", "The magnetic order has less symmetry than the atoms, and the modes are averaged over its domains, so any splitting that it causes is left out.", "The lines are at their harmonic, transverse frequencies. Stability away from Γ wasn't calculated. Intensities are areas, averaged over directions and for a mole of the formula as it's written. A relative one has the largest as 100, and is null where symmetry forbids the line. Brackets give the direction of the field that is absorbed. Only the main shares of the kinetic energy are given.", "The values leave out spin–orbit coupling.", "The remaining notes are on the crystal's structure and ground state.", "The gap in r²SCAN is typically 20 to 30% too narrow, by our tests.", "r²SCAN can choose the wrong magnetic order, or give one to a crystal that really has none."], "caution": "Some of these results are doubtful; see the notes after them.", "structure": {"cell": {"a": 9.825, "c": 6.261}, "sites": [["Gd", "6c", 0.151, 0.3601, 0], ["Cu", "2a", 0, 0, 0.1086], ["Sn", "2b", "1/3", "2/3", 0.4331], ["S", "2b", "1/3", "2/3", 0.8132], ["S", "6c", 0.0836, 0.5622, 0.2573], ["S", "6c", 0.1133, 0.2588, 0.5777]], "relaxed_in": "r²SCAN", "starting_structure": "a calculated one from the Materials Project"}, "values": {"infrared_active_lines": 22, "strongest_line_cm-1": 197, "its_intensity_km_per_mol": 848, "total_intensity_km_per_mol": 4708, "highest_polar_longitudinal_frequency_cm-1": 394, "lines": [{"frequency_cm-1": 37, "symmetry": "A (∥ c)", "relative_intensity": 0, "raman_active": true, "kinetic_energy": "Gd 87%"}, {"frequency_cm-1": 59, "symmetry": "B", "relative_intensity": null, "raman_active": false, "kinetic_energy": "Cu 95%"}, {"frequency_cm-1": 66, "symmetry": "E2", "relative_intensity": null, "raman_active": true, "kinetic_energy": "Gd 78%"}, {"frequency_cm-1": 72, "symmetry": "E1 (⊥ c)", "relative_intensity": 0, "raman_active": true, "kinetic_energy": "Gd 80%"}, {"frequency_cm-1": 73, "symmetry": "A (∥ c)", "relative_intensity": 3, "raman_active": true, "kinetic_energy": "Cu 87%"}, {"frequency_cm-1": 74, "symmetry": "B", "relative_intensity": null, "raman_active": false, "kinetic_energy": "Gd 94%"}, {"frequency_cm-1": 78, "symmetry": "E2", "relative_intensity": null, "raman_active": true, "kinetic_energy": "Gd 46%, Sn 42%"}, {"frequency_cm-1": 83, "symmetry": "B", "relative_intensity": null, "raman_active": false, "kinetic_energy": "Gd 55%, Sn 30%"}, {"frequency_cm-1": 86, "symmetry": "E1 (⊥ c)", "relative_intensity": 4, "raman_active": true, "kinetic_energy": "Sn 49%, Gd 34%, S 15%"}, {"frequency_cm-1": 91, "symmetry": "E2", "relative_intensity": null, "raman_active": true, "kinetic_energy": "Gd 85%"}, {"frequency_cm-1": 97, "symmetry": "E2", "relative_intensity": null, "raman_active": true, "kinetic_energy": "Gd 48%, Sn 24%, S 20%"}, {"frequency_cm-1": 101, "symmetry": "E1 (⊥ c)", "relative_intensity": 5, "raman_active": true, "kinetic_energy": "Gd 65%, Cu 20%"}, {"frequency_cm-1": 112, "symmetry": "E2", "relative_intensity": null, "raman_active": true, "kinetic_energy": "Cu 51%, S 30%, Gd 15%"}, {"frequency_cm-1": 117, "symmetry": "A (∥ c)", "relative_intensity": 5, "raman_active": true, "kinetic_energy": "Sn 48%, S 26%, Gd 26%"}, {"frequency_cm-1": 118, "symmetry": "E1 (⊥ c)", "relative_intensity": 29, "raman_active": true, "kinetic_energy": "Gd 41%, Cu 33%, S 25%"}, {"frequency_cm-1": 123, "symmetry": "B", "relative_intensity": null, "raman_active": false, "kinetic_energy": "Gd 90%"}, {"frequency_cm-1": 145, "symmetry": "B", "relative_intensity": null, "raman_active": false, "kinetic_energy": "Gd 46%, Sn 37%, S 17%"}, {"frequency_cm-1": 145, "symmetry": "A (∥ c)", "relative_intensity": 11, "raman_active": true, "kinetic_energy": "Gd 92%"}, {"frequency_cm-1": 171, "symmetry": "B", "relative_intensity": null, "raman_active": false, "kinetic_energy": "S 94%"}, {"frequency_cm-1": 179, "symmetry": "A (∥ c)", "relative_intensity": 0, "raman_active": true, "kinetic_energy": "S 92%"}, {"frequency_cm-1": 181, "symmetry": "E2", "relative_intensity": null, "raman_active": true, "kinetic_energy": "S 85%"}, {"frequency_cm-1": 187, "symmetry": "E1 (⊥ c)", "relative_intensity": 2, "raman_active": true, "kinetic_energy": "S 88%"}, {"frequency_cm-1": 189, "symmetry": "A (∥ c)", "relative_intensity": 97, "raman_active": true, "kinetic_energy": "S 75%, Gd 19%"}, {"frequency_cm-1": 197, "symmetry": "E1 (⊥ c)", "relative_intensity": 100, "raman_active": true, "kinetic_energy": "S 90%"}, {"frequency_cm-1": 206, "symmetry": "A (∥ c)", "relative_intensity": 18, "raman_active": true, "kinetic_energy": "S 87%"}, {"frequency_cm-1": 207, "symmetry": "E2", "relative_intensity": null, "raman_active": true, "kinetic_energy": "S 96%"}, {"frequency_cm-1": 211, "symmetry": "E1 (⊥ c)", "relative_intensity": 88, "raman_active": true, "kinetic_energy": "S 92%"}, {"frequency_cm-1": 213, "symmetry": "B", "relative_intensity": null, "raman_active": false, "kinetic_energy": "S 92%"}, {"frequency_cm-1": 219, "symmetry": "E1 (⊥ c)", "relative_intensity": 97, "raman_active": true, "kinetic_energy": "S 90%"}, {"frequency_cm-1": 221, "symmetry": "E2", "relative_intensity": null, "raman_active": true, "kinetic_energy": "S 90%"}, {"frequency_cm-1": 227, "symmetry": "E2", "relative_intensity": null, "raman_active": true, "kinetic_energy": "S 95%"}, {"frequency_cm-1": 238, "symmetry": "A (∥ c)", "relative_intensity": 4, "raman_active": true, "kinetic_energy": "S 92%"}, {"frequency_cm-1": 240, "symmetry": "B", "relative_intensity": null, "raman_active": false, "kinetic_energy": "S 97%"}, {"frequency_cm-1": 260, "symmetry": "B", "relative_intensity": null, "raman_active": false, "kinetic_energy": "S 96%"}, {"frequency_cm-1": 266, "symmetry": "E2", "relative_intensity": null, "raman_active": true, "kinetic_energy": "S 94%"}, {"frequency_cm-1": 279, "symmetry": "E1 (⊥ c)", "relative_intensity": 24, "raman_active": true, "kinetic_energy": "S 97%"}, {"frequency_cm-1": 311, "symmetry": "B", "relative_intensity": null, "raman_active": false, "kinetic_energy": "S 99%", "motion": "stretches Cu–S"}, {"frequency_cm-1": 318, "symmetry": "A (∥ c)", "relative_intensity": 8, "raman_active": true, "kinetic_energy": "S 99%", "motion": "stretches Cu–S"}, {"frequency_cm-1": 326, "symmetry": "E2", "relative_intensity": null, "raman_active": true, "kinetic_energy": "S 74%, Cu 25%", "motion": "stretches Cu–S"}, {"frequency_cm-1": 327, "symmetry": "E1 (⊥ c)", "relative_intensity": 4, "raman_active": true, "kinetic_energy": "S 72%, Cu 26%", "motion": "stretches Cu–S"}, {"frequency_cm-1": 346, "symmetry": "A (∥ c)", "relative_intensity": 3, "raman_active": true, "kinetic_energy": "S 100%"}, {"frequency_cm-1": 351, "symmetry": "B", "relative_intensity": null, "raman_active": false, "kinetic_energy": "S 100%"}, {"frequency_cm-1": 357, "symmetry": "E1 (⊥ c)", "relative_intensity": 31, "raman_active": true, "kinetic_energy": "S 84%, Sn 15%"}, {"frequency_cm-1": 364, "symmetry": "E2", "relative_intensity": null, "raman_active": true, "kinetic_energy": "S 81%, Sn 17%"}, {"frequency_cm-1": 382, "symmetry": "B", "relative_intensity": null, "raman_active": false, "kinetic_energy": "S 80%, Sn 20%"}, {"frequency_cm-1": 384, "symmetry": "A (∥ c)", "relative_intensity": 21, "raman_active": true, "kinetic_energy": "S 82%, Sn 18%"}]}, "ground_state": {"method": "r²SCAN", "program": "dft", "energy_above_hull_meV_per_atom": 0, "magnetic_order": "ferrimagnetic", "kind_of_order_is_decided_in_this_method": false}, "notes_on_the_results": {"notes": ["The second strongest line, at 219 cm⁻¹, is 97% as strong as the strongest, so a small error could make them change places.", "The Born charges, as means over directions and each element's atoms, are 4.12 for Gd, 0.22 for Cu, 3.38 for Sn and −2.28 for S. A line's dipole needn't follow from the mean Born charges, since their principal values run from 3.47 to 4.99 for Gd and from −2.97 to −1.55 for S.", "The remaining notes are on the crystal's structure and ground state.", "The magnetic order is undecided, since the lowest states are too close to rank with confidence."]}, "run_times": {"this_property": ["r²SCAN finite-difference Γ-point phonons with their ground state (24 atoms, 45 k-points, spin-polarised): 30 min on 16 vCPUs (AMD EPYC).", "r²SCAN single point with Berry-phase polarisation, 73 runs (24 atoms, 45 k-points, spin-polarised): 24 s to 2.0 min each on 16 vCPUs, summing to 56 min.", "HSE06 single point (24 atoms, 12 k-points, spin-polarised): 70 s on 16 vCPUs (AMD EPYC).", "HSE06 DFPT permittivity and Born charges with their ground state (24 atoms, 12 k-points, further k-points of its own for the field's response, spin-polarised): 19 min on 32 vCPUs (Intel Xeon).", "Together these used 33 vCPU-hours."]}}